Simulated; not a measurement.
{"formula": "KLi2AsSe4", "space_group": "I-42m", "property": "Bader charges", "method": {"name": "r²SCAN+rVV10, with Bader's analysis of the density", "program": "our DFT code", "known_error": "In our tests on over 100 crystals, our DFT code's and VASP's mean charges of an element differed by 0.01 e in the median, and by about 0.3 e at most, in perchlorates, where our DFT code's match a calculation with all the electrons."}, "notes": ["A Bader charge is not an oxidation state: in a salt it's usually smaller, and in an alloy it also counts how the atoms share the space.", "Our own script averages the atoms' charges, and gives any maximum of the density on a bond between two like atoms of a non-metal or metalloid to those atoms.", "The remaining notes are on the crystal's structure and ground state.", "The gap in r²SCAN+rVV10 is typically 20 to 30% too narrow, by our tests."], "structure": {"cell": {"a": 6.912, "c": 8.443}, "sites": [["K", "2a", 0, 0, 0], ["Li", "4d", 0, 0.5, 0.25], ["As", "2b", 0, 0, 0.5], ["Se", "8i", 0.1954, 0.1954, 0.343]], "relaxed_in": "r²SCAN+rVV10", "starting_structure": "a calculated one from the Alexandria database"}, "values": {"mean_charges_e": {"K": 0.8, "Li": 0.89, "As": 0.69, "Se": -0.82}, "mean_basin_volumes_Å3": {"K": 20.3, "Li": 4.2, "As": 17.2, "Se": 39.0}}, "ground_state": {"method": "r²SCAN+rVV10", "program": "our DFT code", "energy_above_hull_meV_per_atom": 0, "magnetic_order": "none"}, "run_times": {"this_property": ["Our DFT code, r²SCAN+rVV10 single point with Bader charges (8 atoms, 192 k-points): 12 s on 4 vCPUs (AMD EPYC)."]}}